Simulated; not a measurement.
{"formula": "KAsF6", "space_group": "R-3m", "property": "point defect", "of": {"defect": "Sr on K's site"}, "method": {"name": "HSE06 supercell at one k-point, with the atoms held where r²SCAN left them after a search in PBEsol, and corrected for its size", "program": "VASP 6.6.1, with our DFT code for the band gap and the permittivities, and pydefect 0.10.1 for the correction"}, "notes": ["Charges from +1 to −1 were calculated, in a supercell of 64 atoms whose images lie 9.8 Å apart. There, at one mean-value k-point, away from Γ, VASP relaxed eleven defect structures with PBEsol, and then, with r²SCAN, the best at each charge that the defect held. A relaxation stops, often at its first step in the second functional, once it is predicted to gain under 4 meV more in the first or 8 meV in the second, and that gain is counted. One that runs out of steps may have up to 50 meV left. The size correction (after Kumagai and Oba) uses a static permittivity of 4.6 to 5.3 by axis.", "This Sr has its usual valence at a charge of +1, so at −1 the last electrons may be trapped on the host's atoms beside it. Only the nearest neighbours are listed, so longer bonds may be left out.", "The remaining notes are on the crystal's structure and ground state.", "A measured crystal that otherwise matches it is reported with a distortion to a lower symmetry, which the calculated one lacks.", "The gap of a halide in r²SCAN is typically 25 to 35% too narrow, by our tests."], "caution": "Some of these results are doubtful; see the notes after them.", "structure": {"cell": {"a": 7.376, "c": 7.153}, "sites": [["K", "3a", 0, 0, 0], ["As", "3b", 0, 0, 0.5], ["F", "18h", 0.1104, 0.8896, 0.6424]], "relaxed_in": "r²SCAN", "starting_structure": "a calculated one from the Materials Project"}, "values": {"host_band_gap_eV": 7.96, "stable_charges": [1, -1], "transition_levels": [{"charges": "+1/-1", "above_valence_band_eV": 6.17, "below_conduction_band_eV": 1.79}]}, "ground_state": {"method": "r²SCAN", "program": "our DFT code", "energy_above_hull_meV_per_atom": 0, "magnetic_order": "none"}, "notes_on_the_results": {"notes": ["VASP then ran HSE06 on three of the defect's structures and on the perfect cell, with the atoms held. Those are the states that were stable in r²SCAN or might become so, and the hybrid hasn't tested any other charge. The valence-band top is the perfect cell's highest level, moved by r²SCAN's step from its k-point to the true top, and the gap of 8.0 eV is HSE06's by our DFT code.", "As the Fermi level rises through the gap, the defect's charge goes from +1 to −1. (+1/−1) lies 6.17 eV above the valence-band top and 1.79 eV below the conduction-band bottom. It takes more than one electron at once (negative U), and there the charge 0 lies 0.26 eV higher.", "Counting from the valence-band top, the study from r²SCAN's energies, in the same gap, has (+1/0) at 4.89 eV; (0/−1) unsettled at 7.31 eV. That study's energy at a charge of 0 isn't plain r²SCAN's, whose self-interaction tends to spread a carrier. The trapped electron's energy is taken from its orbital, as calculated in the same structure without that carrier. Not all of that study's levels are settled.", "At a charge of +1, it has 12 F at 2.71 to 2.76 Å, where K had 12 F at 2.85 to 2.92 Å. At a charge of −1, it has 12 F at 2.35 to 3.05 Å, where K had 12 F at 2.85 to 2.92 Å, and lies 0.4 Å off the site.", "With self-interaction taken out, the study in r²SCAN traps an electron 3.07 eV from the conduction-band bottom, at a charge of 0. Methods can differ by half an eV or more on such a carrier, even on one structure.", "HSE06 often makes so wide a gap too narrow, by a few tenths of an eV or, in the widest, by over 2 eV, so levels may lie further from one edge or both than is given, and one just inside the true gap may be missed.", "Another form of this crystal is 2 meV per atom lower, so this one may be unstable to a distortion that this supercell can't hold."], "on_the_method": {"known_error": "Twenty donors' levels were 0.13 eV from measured ones on average, but the eight deeper than 0.1 eV were 0.3 off and the worst 1.2."}}, "run_times": {"this_property": ["Our DFT code, r²SCAN single point (8 atoms, 100 k-points): 7 s on 4 vCPUs (AMD EPYC).", "Our DFT code, HSE06 single point (8 atoms, 54 k-points): 8 s on 16 vCPUs (AMD EPYC).", "Our DFT code, r²SCAN single point with band energies (8 atoms, 160 k-points, bands at 4 k-points): 10 s on 4 vCPUs (AMD EPYC).", "Our DFT code, r²SCAN DFPT Γ-point phonons, permittivity and Born charges with their ground state (8 atoms, 100 k-points, further k-points of its own for the field's response): 16 s on 16 vCPUs (AMD EPYC).", "pydefect, finite-size charge corrections, 18 runs: 2 to 4 s each on 4 vCPUs (AMD EPYC), summing to 49 s.", "Its runs, timed or not, include those on the perfect crystal, and the semilocal search for the defect's structures."]}}